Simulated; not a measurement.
{"formula": "TmAu", "space_group": "Pm-3m", "property": "relaxed structure and ground state", "method": {"name": "PBE", "program": "our DFT code", "in_general": "The crystal is relaxed with density functional theory in our DFT code, a plane-wave PAW code, using PBE, a GGA functional, with spin. DFT starts from a learned potential's guess (PET-MAD or PET-OMat) where that lies near the starting structure, and from the starting structure too where the guess goes far. A few collinear magnetic orders are tried wherever a moment survives, and the relaxation keeps the starting symmetry unless such an order lowers it. All this is at 0 K, for perfectly ordered crystals, without zero-point energy, spin–orbit coupling, a Hubbard U or long-range dispersion forces.", "caveats": ["Holding 4f in the core can leave false steps in formation energy against La and Lu, which keep it in the valence. We haven't measured them in PBE. A frozen 4f shell overstates the lanthanides' contraction. In our r²SCAN tests against measured cells, insulators' volumes were typically 2% too large with Pr or Nd and 1 to 2% too small with Dy to Tm, against 0.5% too large with Y, La or Lu.", "Our PAW files hold the 4f electrons of Tm in the core, as those of a trivalent ion, so its 4f moments and levels are left out unless a method treats that shell by name."]}, "notes": ["Tm is calculated as trivalent, with its 4f electrons held in the core, so their moment and levels are left out. Its PAW file is pslibrary's, regenerated by Quantum ESPRESSO 7.5's atomic code with an added f projector that was set by agreement with VASP.", "Holding 4f in the core can leave false steps in formation energy against La and Lu, which keep it in the valence. We haven't measured them in PBE. A frozen 4f shell overstates the lanthanides' contraction. In our r²SCAN tests against measured cells, insulators' volumes were typically 2% too large with Pr or Nd and 1 to 2% too small with Dy to Tm, against 0.5% too large with Y, La or Lu."], "values": {"volume_Å3_per_atom": 22.41, "density_g_per_cm3": 13.56, "formation_energy_eV_per_atom": -0.9, "band_gap_eV": 0.0, "magnetic_order_without_4f_moments": "none"}, "structure": {"cell": {"a": 3.552}, "sites": [["Tm", "1a", 0, 0, 0], ["Au", "1b", 0.5, 0.5, 0.5]], "relaxed_in": "PBE", "starting_structure": "a measured one from the Crystallography Open Database", "before_relaxation": {"space_group": "Pm-3m", "cell": {"a": 3.52}, "sites": [["Tm", "1a", 0, 0, 0], ["Au", "1b", 0.5, 0.5, 0.5]]}}, "measured": ["Measured at an unlisted temperature: a = 3.520 Å (McMasters et al., Journal of the Less Common Metals, 1971; COD 1510316). The relaxed volume is 2.8% larger."], "notes_on_the_results": {"notes": ["Relaxed TmAu: space group Pm-3m, 2 atoms in the primitive cell, 22.41 Å³ per atom, 13.56 g/cm³", "Neighbours: Tm has 8 Au at 3.08 Å and 6 Tm at 3.55 Å. Au has 8 Tm at 3.08 Å and 6 Au at 3.55 Å.", "Formation energy: −0.900 eV per atom, from hcp Tm (space group P6_3/mmc) and fcc Au (space group Fm-3m).", "Magnetism: no moments. No lower state came from starting with parallel spins. Tm's 4f moment is left out, since its 4f electrons are held in the core.", "Band gap (PBE): none, so it is a metal. The density of states at the Fermi level, averaged over about 0.1 eV, is 0.48 per eV per atom."]}, "run_times": {"this_calculation": ["Our DFT code, PBE single point, 4 runs (2 atoms): from 2 s (256 k-points, spin-polarised) to 4 s (1,372 k-points, spin-polarised, light settings) on 4 vCPUs (Intel Xeon), summing to 11 s.", "Our DFT code, PBE relaxation, 2 runs (2 atoms): 12 s (4,394 k-points, 4 steps) and 16 s (2,048 k-points, 7 steps) on 4 vCPUs (Intel Xeon).", "Our DFT code, PBE single point with band energies (2 atoms, 11×11×11 k-mesh, bands at 176 k-points): 3 s on 4 vCPUs (Intel Xeon).", "Together these used 2.8 vCPU-minutes."]}}